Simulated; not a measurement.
{"formula": "TaRh3Al2", "space_group": "P4/mmm", "property": "electron–phonon coupling and superconductivity", "method": {"name": "Harmonic phonons and their coupling to the electrons by linear response in PBEsol, with spin–orbit coupling, and then the isotropic Eliashberg equations, with an assumed μ* of 0.13, the conventional value (arXiv:cond-mat/9604124), which we take at the phonons' root mean square energy", "program": "dft", "known_error": "In our tests on 11 heavy superconductors it gave 0.4 to 3.4 times the measured transition temperatures, and typically 0.8 times."}, "notes": ["The mesh of phonons stands for a supercell 12 Å wide. The electrons' smearing of 0.4 eV, with which the phonons were calculated, can hide a weak charge-density wave. For the sums over the Fermi surface, the phonons and their coupling were interpolated onto a much denser mesh.", "The anisotropic transition temperature is from equations that let the gap vary over the Fermi surface, and follow the density of states away from the Fermi level.", "With an eighth of the points on the mesh for the Fermi surface, λ comes out within 1%. The full mesh's density of states is within 3% of the converged one. The phonons' own mesh wasn't refined. At q = (0, 0, 0.5), q = (0.5, 0, 0.5) and q = (0.5, 0.5, 0.5) in the reciprocal axes of the cell that is given, where a distortion would double the primitive cell, the phonons are merely interpolated, so an instability there could be missed.", "A transition temperature of zero means that none was found down to 0.1 K.", "It's in PBEsol since we don't run r²SCAN's linear response with spin–orbit coupling."], "caution": "Some of these results are doubtful; see the notes after them.", "values": {"electron_phonon_coupling_lambda": 0.27, "lambda_by_the_element_that_moves": {"Ta": 0.15, "Rh": 0.1, "Al": 0.02}, "three_lowest_branches_share_of_lambda_percent": 66, "most_strongly_coupled_share_of_the_zone_that_gives_half_of_lambda_percent": 31, "superconducting_temperature_K": 0.0, "superconducting_temperature_at_other_mu_star_K": {"0.10": 0, "0.16": 0}, "superconducting_temperature_anisotropic_K": 0.25, "sommerfeld_coefficient_with_phonon_enhancement_mJ_per_K2_per_mol_of_formula_units": 5.6, "states_of_both_spins_at_fermi_level_per_eV_per_atom": 0.31, "plasma_energy_eV": 5.3, "root_mean_square_fermi_speed_1e6_m_per_s": 0.69, "coupling_weighted_logarithmic_mean_phonon_energy_meV": 14, "coupling_weighted_root_mean_square_phonon_energy_meV": 17, "lambda_times_mean_square_phonon_energy_meV2": 80, "phonon_energy_below_which_half_of_lambda_lies_meV": 12, "highest_phonon_energy_meV": 50}, "structure": {"cell": {"a": 2.902, "c": 9.961}, "sites": [["Ta", "1a", 0, 0, 0], ["Rh", "1d", 0.5, 0.5, 0.5], ["Rh", "2h", 0.5, 0.5, 0.1914], ["Al", "2g", 0, 0, 0.3439]], "relaxed_in": "r²SCAN", "starting_structure": "a calculated one from the Open Quantum Materials Database"}, "ground_state": {"method": "r²SCAN", "program": "dft", "energy_above_hull_meV_per_atom": 0, "magnetic_order": "none"}, "notes_on_the_results": {"notes": ["The values aren't for the structure given, but for the one to which it relaxes again in PBEsol without spin–orbit coupling, where its volume is 0.9% smaller.", "A run warned that the anisotropic equations gave gaps of both signs. An assumed μ* can then stand for too little repulsion, so their transition temperature may be too high."]}, "run_times": {"this_property": ["PBEsol single point, 2 runs (6 atoms): 5 s (128 k-points) and 12 s (1,152 k-points) on 4 vCPUs (Intel Xeon).", "PBEsol relaxation (6 atoms, 486 k-points, 6 steps): 13 s on 4 vCPUs (Intel Xeon).", "PBEsol+SOC DFPT electron–phonon coupling with its ground state, Boltzmann resistivity and Eliashberg equations (6 atoms, 432 k-points, 16-point q-mesh, 8,192-point fine k- and q-mesh): 56 min on 60 vCPUs (Intel Xeon).", "Together these used 56 vCPU-hours."]}}